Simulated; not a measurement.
{"formula": "WFe14Ge", "space_group": "Cmmm", "property": "orbital make-up of the electronic states", "method": {"name": "r²SCAN, with Löwdin's projections of the states", "program": "our DFT code", "known_error": "In our tests on 61 crystals, our DFT code and VASP agreed within 0.05 eV on a centre and 1 point on a share nine times in ten, but another choice of orbitals often changes a share by 10 to 60% of itself, and typically moves a centre by 0.1 eV, or by 0.3 for an early metal's d and 0.7 for a metal's p."}, "notes": ["Our DFT code projects the states on free atoms' orbitals, made orthogonal by Löwdin's method, and our own script averages over energy, so counts and shares are approximate.", "A shell's centre is the mean energy of the middle 80% of its filled states, over all its element's atoms, and its marks are the means around their 10% and 90% points. Its count includes its share of the bonds, so a formally empty shell has one too.", "Energies are from the Fermi level, and states are counted down to −12 eV, or −17 for W 5d, Ge 4s and Ge 4p. A shell may have gaps between its marks, so its centre is a mean and needn't be a level. Weight in a distant band can pull a mark far out, and the centre too.", "Densities of states are of both spins, and are converged to about 5%, except beside narrow peaks and in dips. Those at the Fermi level are averaged over about 0.1 eV, so beside a steep edge they take in its tail.", "The rest of the states lies in shells that aren't named, such as most elements' outer s, or in no orbital, as between the atoms. Most metals' empty p shells aren't projected on, so their neighbours' counts and shares take in part of that weight.", "These states are calculated without spin–orbit coupling, which would split W 5d.", "The remaining notes are on the crystal's structure and ground state.", "r²SCAN puts the magnetic metals Cr, Fe and Co too low in energy beside many of their compounds, so one that has been made can seem unstable, most of all where that element is among its competing phases.", "r²SCAN can give a metal moments that are too large, or that the real one lacks, and can choose the wrong order."], "structure": {"cell": {"a": 5.817, "b": 8.138, "c": 8.137}, "sites": [["W", "2a", 0, 0, 0], ["Fe", "2c", 0.5, 0, 0.5], ["Fe", "2d", 0, 0, 0.5], ["Fe", "4e", 0.25, 0.25, 0], ["Fe", "4f", 0.25, 0.25, 0.5], ["Fe", "8n", 0, 0.2513, 0.2501], ["Fe", "8o", 0.249, 0, 0.2571], ["Ge", "2b", 0.5, 0, 0]], "relaxed_in": "r²SCAN", "starting_structure": "a calculated one from the Alexandria database"}, "values": {"filled_shells": {"W 5d": {"electrons_per_atom": 5.1, "centre_eV": -3.42, "lower_mark_eV": -5.5, "upper_mark_eV": -0.9}, "Fe 3d": {"electrons_per_atom": 6.8, "centre_eV": -2.49, "lower_mark_eV": -4.6, "upper_mark_eV": -0.8}, "Ge 4s": {"electrons_per_atom": 1.4, "centre_eV": -10.21, "lower_mark_eV": -11.3, "upper_mark_eV": -4.5}, "Ge 4p": {"electrons_per_atom": 3.4, "centre_eV": -4.69, "lower_mark_eV": -7.0, "upper_mark_eV": -1.4}}, "states_at_the_fermi_level_per_eV_per_atom": 0.59, "mean_states_per_eV_per_atom_in_ranges_from_the_fermi_level": {"−1.5 to 0 eV": 1.17, "−0.3 to 0 eV": 0.6, "0 to 0.3 eV": 0.53, "0 to 1.5 eV": 0.58}, "shares_at_the_fermi_level_percent": {"Fe 3d": 78, "W 5d": 8, "Ge 4p": 2, "Ge 4s": 1, "the rest": 12}, "states_at_the_fermi_level_per_eV_per_atom_of_its_element": {"W 5d": 0.74, "Fe 3d": 0.53, "Ge 4s": 0.061, "Ge 4p": 0.15}}, "ground_state": {"method": "r²SCAN", "program": "our DFT code", "energy_above_hull_meV_per_atom": 62, "magnetic_order": "ferrimagnetic"}, "notes_on_the_results": {"notes": ["Within 1.5 eV of the Fermi level the density of states, per eV and atom and averaged over about 0.1 eV, is highest (1.68) at −1.25 eV. Within 1.5 eV of the Fermi level it is lowest (0.47) at +0.90 eV."]}, "run_times": {"this_property": ["Our DFT code, r²SCAN single point with density of states (16 atoms, 320 k-points, 1,568-point k-mesh for the density of states, spin-polarised): 2.9 min on 16 vCPUs (Intel Xeon)."]}}